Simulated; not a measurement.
{"formula": "C18H18N4O10S2", "space_group": "P-1", "property": "Bader charges", "method": {"name": "r²SCAN+rVV10, with Bader's analysis of the density", "program": "our DFT code", "known_error": "In our tests on over 100 crystals, our DFT code's and VASP's mean charges of an element differed by 0.01 e in the median, and by about 0.3 e at most, in perchlorates, where our DFT code's match a calculation with all the electrons."}, "notes": ["Sites are numbered by element in the order of the structure's list, and are given only where an element's atoms differ by 0.05 e or more.", "A Bader charge is not an oxidation state: in a salt it's usually smaller, and in an alloy it also counts how the atoms share the space.", "Our own script averages the atoms' charges, and gives any maximum of the density on a bond between two like atoms of a non-metal or metalloid to those atoms.", "The remaining notes are on the crystal's structure and ground state.", "In a crystal of molecules, the gap in r²SCAN+rVV10 was typically 35 to 45% narrower than by G₀W₀ in our tests."], "values": {"mean_charges_e": {"C": 0.04, "H": 0.25, "O": -1.04, "N": -0.41, "S": 3.42}, "charges_of_unlike_sites_e": {"C1": 0.26, "C2": 0.02, "C3": 0.0, "C4": 0.02, "C5": 0.01, "C6": 0.01, "C7": 0.02, "C8": 0.23, "C9": -0.19, "H1": 0.52, "H2": 0.5, "H3": 0.13, "H4": 0.09, "H5": 0.52, "H6": 0.1, "H7": 0.13, "H8": 0.1, "H9": 0.11, "O1": -1.4, "O2": -0.49, "O3": -1.4, "O4": -0.49, "O5": -1.41, "N1": -1.19, "N2": 0.37}, "mean_basin_volumes_Å3": {"C": 10.6, "H": 4.7, "O": 16.9, "N": 9.4, "S": 5.0}}, "structure": {"cell": {"a": 5.381, "b": 9.076, "c": 10.466, "alpha": 96.99, "beta": 95.39, "gamma": 100.74}, "sites": [["C", "2i", 0.001, 0.3549, 0.0226], ["C", "2i", 0.1826, 0.5721, 0.9303], ["C", "2i", 0.1835, 0.4245, 0.9525], ["C", "2i", 0.2749, 0.6845, 0.4437], ["C", "2i", 0.2784, 0.1154, 0.5846], ["C", "2i", 0.2813, 0.7666, 0.3405], ["C", "2i", 0.2835, 0.1955, 0.4799], ["C", "2i", 0.4919, 0.7064, 0.5322], ["C", "2i", 0.4961, 0.1328, 0.6724], ["H", "2i", -0.1033, 0.1736, 0.1233], ["H", "2i", 0.1772, 0.1792, 0.0675], ["H", "2i", 0.1043, 0.6059, 0.4557], ["H", "2i", 0.107, 0.0389, 0.5992], ["H", "2i", 0.0889, 0.8768, 1.0352], ["H", "2i", 0.1132, 0.7534, 0.2714], ["H", "2i", 0.1193, 0.1841, 0.4084], ["H", "2i", 0.324, 0.6293, 0.8765], ["H", "2i", 0.3243, 0.3647, 0.9158], ["O", "2i", 0.2475, 0.9963, 0.1704], ["O", "2i", 0.2909, 0.5261, 0.6456], ["O", "2i", 0.3058, 0.886, 0.7606], ["O", "2i", 0.3287, 0.3544, 0.2768], ["O", "2i", 0.4174, 0.1217, 0.9125], ["N", "2i", -0.0017, 0.1999, 0.0466], ["N", "2i", 0.4841, 0.6207, 0.6415], ["S", "2i", 0.4902, 0.0273, 0.8051]], "relaxed_in": "r²SCAN+rVV10", "starting_structure": "a measured one from the Crystallography Open Database"}, "ground_state": {"method": "r²SCAN+rVV10", "program": "our DFT code", "energy_above_hull_meV_per_atom": 325, "magnetic_order": "none"}, "notes_on_the_results": {"notes": ["The remaining notes are on the crystal's structure and ground state.", "Its volume ends 5% smaller than in the measured structure from which it began. The calculation leaves out thermal and zero-point expansion."]}, "run_times": {"this_property": ["Our DFT code, r²SCAN+rVV10 single point with Bader charges (52 atoms, 84 k-points): 67 s on 16 vCPUs (Intel Xeon)."]}}